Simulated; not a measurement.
{"material": "amorphous Zr₆₆.₇Fe₁₆.₆Ni₁₆.₆", "nominal_atomic_percent": {"Fe": 16.6, "Ni": 16.6, "Zr": 66.7}, "how_its_cells_were_made": "The learned potential PET-OMat-S 1.0 cooled 6 melts of about 101 atoms (starting temperature 1800 to 1900 K) at 14 to 15 K/ps, with its pressure corrected to DFT's, to 45% of their starting temperature, and then to 300 K in a few ps. VASP, in r²SCAN at one k-point, with collinear spin from a ferromagnetic start, then relaxed each glass's atoms and volume at 0 K. So fast a quench leaves more disorder than a real glass has, and the composition may really crystallise or unmix.", "cell": "Number 2 of 6. One cell's values scatter about the glass's.", "atoms_in_the_cell": {"Fe": 17, "Ni": 17, "Zr": 68}, "structure": {"method": "A learned potential's quench, relaxed in r²SCAN by VASP.", "cubic_cell_side_angstrom": 12.454, "positions_angstrom": {"Fe": [[0.74, 12.39, 8.74], [11.33, 8.26, 8.86], [3.23, 2.11, 12.05], [1.19, 2.98, 12.44], [4.2, 9.2, 6.9], [5.15, 4.26, 4.82], [11.7, 7.56, 3.08], [10.15, 6.12, 4.12], [3.34, 1.95, 5.14], [10.43, 11.77, 0.51], [7.42, 9.99, 3.07], [8.41, 2.95, 0.97], [0.54, 6.86, 1.07], [1.02, 7.36, 9.61], [6.69, 1.0, 1.32], [5.22, 0.58, 8.49], [1.83, 10.97, 7.25]], "Ni": [[4.58, 7.36, 0.67], [11.26, 1.94, 3.96], [7.47, 6.91, 10.33], [9.99, 4.45, 12.36], [0.59, 3.61, 7.41], [7.54, 9.4, 10.53], [1.83, 11.08, 2.48], [12.05, 7.89, 11.46], [10.82, 12.18, 5.09], [9.25, 12.04, 7.54], [8.43, 3.57, 7.37], [6.96, 12.39, 6.32], [2.78, 5.2, 3.79], [3.54, 0.09, 3.7], [8.35, 11.62, 10.19], [2.64, 7.5, 5.18], [7.76, 7.54, 6.32]], "Zr": [[6.86, 2.86, 3.16], [7.81, 1.48, 8.63], [0.06, 5.14, 11.64], [0.95, 2.96, 4.87], [11.52, 1.44, 7.19], [9.07, 9.31, 8.43], [2.94, 0.17, 10.23], [8.89, 1.67, 5.49], [2.33, 7.53, 2.51], [2.99, 4.77, 0.59], [6.53, 10.98, 8.33], [7.49, 8.08, 0.42], [0.48, 6.23, 5.02], [10.36, 6.72, 1.24], [0.48, 12.38, 12.13], [8.94, 6.01, 8.11], [1.22, 12.41, 5.21], [12.25, 5.74, 8.29], [11.56, 10.73, 7.21], [5.11, 9.35, 2.24], [11.28, 2.27, 0.55], [5.86, 4.99, 7.97], [3.43, 9.89, 9.04], [3.47, 6.87, 8.41], [3.06, 10.01, 4.52], [7.89, 7.55, 3.5], [2.44, 7.44, 11.63], [11.85, 12.17, 2.71], [2.98, 4.57, 6.45], [9.97, 9.78, 11.53], [10.67, 4.28, 6.02], [8.82, 10.71, 5.35], [8.64, 1.24, 11.8], [6.2, 7.99, 8.38], [9.96, 6.72, 10.7], [1.22, 8.48, 7.08], [5.02, 6.77, 5.6], [3.86, 2.9, 2.88], [5.82, 0.03, 10.96], [7.83, 4.1, 10.57], [9.04, 0.63, 2.52], [12.41, 9.48, 1.08], [7.68, 5.0, 5.25], [10.45, 7.83, 6.04], [7.56, 5.34, 0.88], [10.34, 3.51, 9.46], [5.15, 5.8, 2.69], [6.19, 12.25, 3.77], [1.64, 1.43, 2.08], [7.44, 11.08, 0.7], [0.46, 4.65, 2.34], [0.01, 9.51, 4.34], [6.11, 9.56, 5.39], [5.67, 2.33, 6.35], [4.35, 0.08, 1.16], [9.83, 3.85, 2.94], [5.7, 2.96, 0.13], [2.49, 1.69, 7.51], [4.82, 2.7, 9.54], [5.24, 9.31, 11.4], [2.53, 4.65, 9.93], [0.53, 10.05, 10.13], [4.22, 11.94, 6.45], [2.73, 10.31, 0.16], [10.76, 0.01, 9.82], [9.81, 9.82, 2.51], [5.27, 5.89, 11.0], [0.6, 2.35, 9.9]]}}, "density": {"method": "The volume that VASP's r²SCAN gave after the learned potential's quench.", "known_error": "Against 31 measured amorphous metals it was 3% high on average, and its root-mean-square error in a change was 9%.", "g_per_cm3": 7.01}}